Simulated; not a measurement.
{"formula": "K2TlRhBr6", "space_group": "R-3", "property": "electric field gradients and quadrupole couplings", "method": {"name": "r²SCAN+rVV10", "program": "dft", "known_error": "In our tests on 74 crystals, 83 quadrupole couplings of various elements lay typically 10% from the measured ones, and within 25% four times in five, though small ones can be far off."}, "notes": ["The gradients are for atoms at rest. Vzz is the tensor's principal value of largest size. A coupling is the size of eQVzz/h, for the isotope's tabulated quadrupole moment Q (Stone, IAEA, INDC(NDS)-0833, 2021).", "Spin–orbit coupling is left out, which can move the gradients at and beside Tl. In our tests it moved some heavy elements' by next to nothing, and Bi's in Bi₂Se₃ by over half.", "We haven't compared a gradient at Tl with measurement, so the known error doesn't cover it.", "The remaining notes are on the crystal's structure and ground state.", "In our tests on compounds of Rh, Ir, Pd, Pt or Au with oxygen or a halogen, the gap in r²SCAN+rVV10 was typically 30 to 50% narrower than HSE06's, which may itself be too wide.", "With spin–orbit coupling a gap in r²SCAN+rVV10 is usually too narrow, so it needn't be nearer the real one than the gap without."], "values": {"sites": {"K": {"Vzz_1e21_V_per_m2": 0.83, "asymmetry": 0.0, "isotope": "39K", "quadrupole_coupling_size_MHz": 1.21, "highest_NQR_line_MHz": 0.603}, "Tl": {"Vzz_1e21_V_per_m2": 4.83, "asymmetry": 0.0}, "Rh": {"Vzz_1e21_V_per_m2": -0.81, "asymmetry": 0.0}, "Br": {"Vzz_1e21_V_per_m2": 39.0, "asymmetry": 0.01, "Vzz_axis": "towards a neighbouring Rh", "isotope": "79Br", "quadrupole_coupling_size_MHz": 291, "highest_NQR_line_MHz": 146}}}, "structure": {"cell": {"a": 7.951, "c": 17.479}, "sites": [["K", "6c", 0, 0, 0.2597], ["Tl", "3a", 0, 0, 0], ["Rh", "3b", 0, 0, 0.5], ["Br", "18f", 0.0521, 0.2805, 0.5814]], "relaxed_in": "r²SCAN+rVV10", "starting_structure": "a calculated one from the Alexandria database"}, "ground_state": {"method": "r²SCAN+rVV10", "program": "dft", "energy_above_hull_meV_per_atom": 43, "magnetic_order": "none"}, "notes_on_the_results": {"notes": ["Among the atoms of Br, Vzz lies along 3 different directions.", "By Löwdin's projections, Br's p orbital along the axis of Vzz holds 1.57 electrons, and the two across it 1.93 each on average. These counts move charge from anions to cations, so they compare only between sites with like neighbours, and to about 0.03 electron. In our tests such counts followed large changes of a gradient, but not always those of about 10%."]}, "run_times": {"this_property": ["r²SCAN+rVV10 single point with electric field gradients (10 atoms, 5×5×5 k-mesh): 24 s on 4 vCPUs (Intel Xeon).", "r²SCAN+rVV10 single point (10 atoms, 5×5×5 k-mesh): 34 s on 4 vCPUs (Intel Xeon).", "Together these used 3.9 vCPU-minutes."]}}